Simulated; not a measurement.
{"formula": "GdRuC2", "space_group": "Cmcm", "property": "magnetic ground state among collinear orders", "method": {"name": "r²SCAN", "program": "dft", "known_error": "On compounds whose moments are Gd's in our tests, it told rightly whether a magnet has a net moment or is an antiferromagnet in 74 of 88, and gave a net moment to 14 of the 68 antiferromagnets. Its competing phases and elements may have used one too. Put on one zero, their energies agreed within 0.13 meV per atom in nine of ten, but about one magnetic run in fifty ended in another state."}, "notes": ["The moments are spins alone, and a site's is that within a sphere whose radius is about 0.4 of its atom's shortest bond.", "The polarisation is averaged over about 0.1 eV.", "r²SCAN can choose the wrong magnetic order in a metal."], "caution": "Some of these results are doubtful; see the notes after them.", "structure": {"cell": {"a": 4.363, "b": 9.297, "c": 5.2}, "sites": [["Gd", "4c", 0, 0.3175, 0.25], ["Ru", "4a", 0, 0, 0], ["C", "8g", 0.1569, 0.5853, 0.25]], "relaxed_in": "r²SCAN", "starting_structure": "a calculated one from the Materials Project"}, "values": {"magnetic_order": "ferrimagnetic", "kind_of_order_is_decided_in_this_method": false, "net_moment_μB_per_formula_unit": 6.85, "magnetisation_T": 1.51, "site_moments_μB": {"Gd": 6.97, "Ru": -0.26}, "spin_polarisation_at_fermi_level_percent": 1, "list_of_orders": [{"order": "parallel spins on Gd with Ru opposed", "energy_meV_per_magnetic_atom": 0}, {"order": "spins opposed in all of the Gd–Gd pairs at 3.62 Å, none at 4.28 Å and none at 4.36 Å", "energy_meV_per_magnetic_atom": 1.7}, {"order": "spins opposed in 1/4 of the Gd–Gd pairs at 3.62 Å, 1/4 at 4.28 Å and half at 4.36 Å", "energy_meV_per_magnetic_atom": 11.1}, {"order": "spins opposed in half of the Gd–Gd pairs at 3.62 Å, half at 4.28 Å and none at 4.36 Å", "energy_meV_per_magnetic_atom": 11.2}]}, "ground_state": {"method": "r²SCAN", "program": "dft", "energy_above_hull_meV_per_atom": 32}, "notes_on_the_results": {"notes": ["By their coarse meshes of k-points, the list's energies can be several meV off.", "Learned potentials relaxed some other structures of this formula and put them higher, and DFT didn't calculate them, so one may still be lower.", "The magnetic order is undecided, since the lowest states are too close to rank with confidence. One of them has opposed spins and no net moment, and the values are for another.", "This is the lowest state found from ten collinear starts. The list's distances and energies, per Gd, are from rougher runs with fewer k-points, on the structure relaxed from parallel spins. With the full k-points, and relaxed only where that promised a gain, the best other state whose large spins aren't parallel lies 2.4 meV per Gd higher. The list leaves out further states, from +12.7 up."]}}